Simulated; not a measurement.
{"formula": "Co3Ga4", "space_group": "R-3m", "property": "magnetic ground state among collinear orders", "method": {"name": "r²SCAN", "program": "dft", "known_error": "On metals of V to Ni other than oxides and halides in our tests, it told rightly whether a magnet has a net moment or is an antiferromagnet in 82 of 96, made strong magnets' net moments 14% too large on average, and gave moments to 13 of 22 that have no magnetic order. Its competing phases and elements may have used one too. Put on one zero, their energies agreed within 0.13 meV per atom in nine of ten, but about one magnetic run in fifty ended in another state."}, "notes": ["The moments are spins alone, and a site's is that within a sphere whose radius is about 0.4 of its atom's shortest bond.", "A label such as Co1 counts that element's sites, in the structure's order.", "r²SCAN puts the magnetic metals Cr, Fe and Co too low in energy beside many of their compounds, so one that has been made can seem unstable, most of all where that element is among its competing phases."], "caution": "Some of these results are doubtful; see the notes after them.", "values": {"magnetic_order": "antiferromagnetic", "kind_of_order_is_decided_in_this_method": true, "net_moment_μB_per_formula_unit": 0.0, "site_moments_μB": {"Co1": [0.51, -0.51], "Co2": [0.7, -0.7]}, "list_of_orders": [{"order": "the ground state's order (spins opposed in 2/3 of the Co1–Co2 pairs at 2.76 Å and 2/3 of the Co2–Co2 pairs at 4.11 Å)", "energy_meV_per_magnetic_atom": -3.5}, {"order": "spins opposed in 2/3 of the Co1–Co2 pairs at 2.76 Å and 1/3 of the Co2–Co2 pairs at 4.11 Å (0.3 to 0.6 μB on Co)", "energy_meV_per_magnetic_atom": -1.4}, {"order": "parallel spins (0.3 μB on Co)", "energy_meV_per_magnetic_atom": 0}]}, "structure": {"cell": {"a": 4.016, "c": 19.319}, "sites": [["Co", "3a", 0, 0, 0], ["Co", "6c", 0, 0, 0.2544], ["Ga", "6c", 0, 0, 0.1292], ["Ga", "6c", 0, 0, 0.3811]], "relaxed_in": "r²SCAN", "starting_structure": "a calculated one from the Alexandria database"}, "ground_state": {"method": "r²SCAN", "program": "dft", "energy_above_hull_meV_per_atom": 34}, "notes_on_the_results": {"notes": ["By their coarse meshes of k-points, the list's energies can be several meV off.", "Spins are opposed in 2/3 of the Co1–Co2 pairs at 2.77 Å and in 2/3 of the Co2–Co2 pairs at 3.83 Å. The spins form alternating (110) layers, 2.0 Å apart. DFT often gives a metal weak moments that the real one lacks, so this one's may not be real.", "This is the lowest state found from 11 collinear starts. The list's distances and energies, per Co, are from rougher runs with fewer k-points, on the structure relaxed from parallel spins. With the two compared states relaxed and with the full k-points, this state lies 5.7 meV per Co below parallel spins. The list leaves out the state without moments, which lies at +3.6.", "In its magnetic order, a distortion shifts atoms by up to 0.01 Å, which is averaged out in the structure that is given."]}}